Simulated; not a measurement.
{"formula": "Sr3Gd4O9", "space_group": "R3", "property": "Mössbauer parameters", "of": {"nucleus": "155Gd"}, "method": {"name": "r²SCAN", "program": "dft", "known_error": "In our tests its isomer shifts missed 17 measured ones by 0.02 mm/s on average, of a range of 0.7."}, "notes": ["The parameters are for atoms at rest. Velocities are for the γ ray of 86.5 keV. The coupling is eQVzz, for the ground level's tabulated quadrupole moment Q of +1270 mb (Stone, IAEA, INDC(NDS)-0833, 2021). A site's number counts its element's sites in the structure's order.", "The isomer shift is against a source in SmPd₃, from the density at the nucleus by a straight line that is fitted to the measured shifts of 17 sites. Thirteen of those sites are in closely related silicides, and none is in an oxide. In our tests on three metals, Vzz was 0.4 to 1.6 times the measured one.", "Spin–orbit coupling is left out, which can move the gradients at and beside Gd. In our tests it moved some heavy elements' by next to nothing, and Bi's in Bi₂Se₃ by over half.", "The gradients are those of the magnetic state, whose order, uneven filling of the orbitals or slight distortion can give a site a gradient or an asymmetry that the structure's symmetry forbids.", "The remaining notes are on the crystal's structure and ground state.", "The gap in r²SCAN is typically 20 to 30% too narrow, by our tests.", "r²SCAN can choose the wrong magnetic order, or give one to a crystal that really has none."], "caution": "The crystal's structure or ground state is in some doubt; see the notes after the results.", "structure": {"cell": {"a": 6.008, "c": 25.688}, "sites": [["Sr", "3a", 0, 0, 0], ["Sr", "3a", 0, 0, 0.1771], ["Sr", "3a", 0, 0, 0.5693], ["Gd", "3a", 0, 0, 0.3076], ["Gd", "3a", 0, 0, 0.4333], ["Gd", "3a", 0, 0, 0.7433], ["Gd", "3a", 0, 0, 0.8717], ["O", "9b", 0.0201, 0.6239, 0.0361], ["O", "9b", 0.0665, 0.3369, 0.9226], ["O", "9b", 0.0713, 0.732, 0.4825]], "relaxed_in": "r²SCAN", "starting_structure": "a guess, made by putting other elements into a known structure and scaling its cell"}, "values": {"sites": {"Gd1": {"isomer_shift_mm_per_s": 0.44, "quadrupole_coupling_mm_per_s": -4.4, "Vzz_1e21_V_per_m2": -10.0, "asymmetry": 0, "Vzz_axis": "along c"}, "Gd2": {"isomer_shift_mm_per_s": 0.44, "quadrupole_coupling_mm_per_s": -6.5, "Vzz_1e21_V_per_m2": -14.8, "asymmetry": 0, "Vzz_axis": "along c"}, "Gd3": {"isomer_shift_mm_per_s": 0.46, "quadrupole_coupling_mm_per_s": -0.69, "Vzz_1e21_V_per_m2": -1.57, "asymmetry": 0, "Vzz_axis": "along c"}, "Gd4": {"isomer_shift_mm_per_s": 0.41, "quadrupole_coupling_mm_per_s": -1.74, "Vzz_1e21_V_per_m2": -3.96, "asymmetry": 0, "Vzz_axis": "along c"}}, "mean_isomer_shift_mm_per_s": 0.44}, "ground_state": {"method": "r²SCAN", "program": "dft", "energy_above_hull_meV_per_atom": 75, "magnetic_order": "ferrimagnetic", "kind_of_order_is_decided_in_this_method": false}, "notes_on_the_results": {"notes": ["No hyperfine field is given, since in our tests at Eu and Gd its contact part was 3 to 8 times the whole measured field.", "The remaining notes are on the crystal's structure and ground state.", "The magnetic order is undecided, since the lowest states are too close to rank with confidence. Its opposed Gd moments are equal, as in an antiferromagnet, and it counts as ferrimagnetic only because no symmetry relates their sites."]}, "run_times": {"this_property": ["r²SCAN single point with electric field gradients (16 atoms, 196 k-points, spin-polarised): 29 s on 16 vCPUs (AMD EPYC)."]}}